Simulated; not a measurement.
{"formula": "Ag2CuPO4", "space_group": "P1", "property": "second-order optical susceptibility", "method": {"name": "r²SCAN perturbation theory to third order, for the electrons at low frequency with the ions held", "program": "The DFT code, with our own scripts for the figures over directions", "known_error": "In our tests on CdTe, ZnGeP₂, GaAs and ZnO, whose gaps in r²SCAN are under 1.5 eV, the largest entries were 1.2, 1.2, 1.35 and 3.2 times those measured with infrared light (ZnO's by Zu et al., arXiv:2304.14532), and a smaller entry was far rougher."}, "notes": ["The response has local fields but no excitons, and keeps r²SCAN's own gap, which is about 0.7 eV on its k-mesh, though a mesh can miss the band edges.", "d is half of χ⁽²⁾, in Voigt's notation with x along a and y in the plane of a and b. Symmetry, and Kleinman's at low frequency, gives the entries that aren't listed, and all change sign in the inverted crystal.", "A powder's d is Kurtz and Perry's root mean square over orientations, which ignores phase matching. The largest d is a size, without its sign.", "Copper's filled 3d levels lie too high in r²SCAN, which often makes the gap far too narrow, so the electrons' response may be several times too large.", "The remaining notes are on the crystal's structure and ground state.", "r²SCAN binds monovalent Cu in oxides too weakly against divalent Cu and the metal, by about 0.1 eV for each Cu atom in our test against measurement. So it makes Cu₂O unstable against CuO and Cu, though the real one is stable.", "r²SCAN puts Cu's and Ag's filled d levels too high, so such a compound's gap is typically 0.8 to 1.5 eV too narrow, and can close."], "values": {"powder_d_pm_per_V": 60.4, "largest_d_with_pump_and_harmonic_polarised_alike_pm_per_V": 107, "light_polarised_for_that_d": "at θ = 66° from z and φ = −52° from x", "d_pm_per_V": {"d22": 76.2, "d11": -36.2, "d23": 33.5, "d16": 31.1, "d31": -19.9, "d33": -19.5, "d12": -18.8, "d13": -12.2, "d32": -8.39, "d14": 5.1}, "refractive_indices_for_light_polarised": {"at θ = 46° from z and φ = −145° from x": 2.124, "at θ = 52° from z and φ = 74° from x": 2.186, "at θ = 69° from z and φ = −33° from x": 2.274}, "miller_ratio_pm_per_V": 1.084}, "structure": {"cell": {"a": 4.943, "b": 4.941, "c": 5.217, "alpha": 63.92, "beta": 63.77, "gamma": 84.57}, "sites": [["Ag", "1a", 0, 0, 0], ["Ag", "1a", 0.2493, 0.817, 0.4754], ["Cu", "1a", 0.3914, 0.6081, 0.032], ["P", "1a", 0.6972, 0.2441, 0.5153], ["O", "1a", 0.0062, 0.4254, 0.3734], ["O", "1a", 0.4409, 0.3694, 0.7192], ["O", "1a", 0.6313, 0.2416, 0.2531], ["O", "1a", 0.7284, 0.9109, 0.7309]], "relaxed_in": "r²SCAN", "starting_structure": "a calculated one from the Alexandria database"}, "ground_state": {"method": "r²SCAN", "program": "dft", "energy_above_hull_meV_per_atom": 67, "magnetic_order": "none"}, "notes_on_the_results": {"notes": ["Miller's ratio is the powder's d over the cube of the mean linear susceptibility. The run bounds its own numerical error at 0.03 pm/V in an entry of d."]}, "run_times": {"this_property": ["r²SCAN DFPT Raman tensors and χ⁽²⁾ with their ground state (8 atoms, 5×5×5 k-mesh, 7×7×7 k-mesh for the density and further k-points of its own for the field's response): 3.7 min on 16 vCPUs (AMD EPYC)."]}}